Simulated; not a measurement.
{"formula": "CaSb10O10S6", "space_group": "C2/c", "property": "point defect", "of": {"defect": "N on O's site", "site": ["O", "8f", 0.0438, 0.1439, 0.6637]}, "method": {"name": "r²SCAN supercell at one k-point, searched from several starting structures in PBEsol, corrected for its size, and set against HSE06's band edges", "program": "VASP 6.6.1, with our DFT code for the band edges and the permittivity, and pydefect 0.10.1 for the correction", "known_error": "Twenty-four acceptors' levels were 0.26 eV from measured ones on average, and mostly too deep; formation energies were 0.5 eV off for Schottky and Frenkel pairs, nearly all in halides, and a like calculation of neutral oxygen vacancies was 0.8 eV off."}, "notes": ["The band edges are HSE06's, by our DFT code, 2.5 eV apart. Aligned by the mean electrostatic potential, HSE06's valence-band top lies 0.31 eV below r²SCAN's, and its conduction-band bottom 0.18 eV above r²SCAN's, whose gap is 2.02 eV with the supercell's settings. These values leave out spin–orbit coupling, which narrows the ground state's gap by 0.04 eV. Unless it is said below, a deep level stays put while those edges move, so its depth changes by that edge's shift.", "The remaining notes are on the crystal's structure and ground state.", "The gap in r²SCAN is typically 20 to 30% too narrow, by our tests."], "caution": "Some of these results are doubtful; see the notes after them.", "structure": {"cell": {"a": 25.599, "b": 5.721, "c": 17.142, "beta": 117.58}, "sites": [["Ca", "4e", 0, 0.0513, 0.25], ["Sb", "8f", 0.0484, 0.4932, 0.9096], ["Sb", "8f", 0.0601, 0.056, 0.0836], ["Sb", "8f", 0.097, 0.3885, 0.7501], ["Sb", "8f", 0.1638, 0.1131, 0.4503], ["Sb", "8f", 0.2261, 0.4095, 0.1324], ["O", "8f", 0.0242, 0.1698, 0.4815], ["O", "8f", 0.0298, 0.3844, 0.1796], ["O", "8f", 0.0438, 0.1439, 0.6637], ["O", "8f", 0.0615, 0.2808, 0.8251], ["O", "8f", 0.0824, 0.2451, 0.3717], ["S", "8f", 0.1723, 0.0722, 0.3119], ["S", "8f", 0.1751, 0.2533, 0.6417], ["S", "8f", 0.2043, 0.4836, 0.9742]], "relaxed_in": "r²SCAN", "starting_structure": "a measured one from the Crystallography Open Database"}, "values": {"stable_charges": null, "transition_levels": null, "formation_energy_with_fermi_level_at_valence_band_top_eV": null, "formation_energy_with_fermi_level_in_mid_gap_eV": null}, "ground_state": {"method": "r²SCAN", "program": "our DFT code", "energy_above_hull_meV_per_atom": 0, "magnetic_order": "none"}, "notes_on_the_results": {"notes": ["The perfect crystal gains by a distortion that a defect or a carrier set off in another calculation, so it is probably unstable at 0 K, and these numbers are for the undistorted form.", "Charges from +1 to −1 were calculated, in a supercell of 108 atoms whose images lie 11.4 Å apart. There, at one mean-value k-point, away from Γ, VASP relaxed ten defect structures with PBEsol, and then, with r²SCAN, the best at each charge that the defect held. A relaxation stops, often at its first step in the second functional, once it is predicted to gain under 4 meV more in the first or 8 meV in the second, and that gain is counted. One that runs out of steps may have up to 50 meV left. The size correction (after Kumagai and Oba) uses a static permittivity taken as 15 to 26 by axis. In our DFT code's perturbation theory with r²SCAN a polar vibration is too near zero in frequency to fix the permittivity, and that vibration is taken as real and very soft. Of three sites it is on the one that is lowest at a charge of −1, by 0.01 and 0.37 eV in PBEsol. Its other charges were started only there, and on another site its levels may differ. Of the five sites that O has, only three were calculated.", "The defect's levels aren't settled, since at a charge of +1 and −1 the whole cell rearranged. Started from the same rearrangement, the perfect supercell gains nothing that matters in PBEsol, so the rearrangement is the defect's own, and reaches too far for this cell.", "These further numbers aren't settled. States at a charge of +1 and −1 aren't counted, since the whole cell rearranged. If they are counted, then by r²SCAN's own states, at +1 and −1, the charge is −1 throughout the gap, and the uncounted state at a charge of +1 misses being stable by 0.33 eV. The formation energy in mid-gap is then 1.90 eV, under the conditions of growth that favour the defect most."]}, "run_times": {"this_property": ["Our DFT code, HSE06 single point with band energies (54 atoms, 5 k-points, bands at 4 k-points): 12 min on 32 vCPUs (AMD EPYC).", "Our DFT code, r²SCAN single point with band energies (54 atoms, 24 k-points, bands at 4 k-points): 27 s on 16 vCPUs (AMD EPYC).", "Our DFT code, r²SCAN DFPT Γ-point phonons, permittivity and Born charges with their ground state (54 atoms, 24 k-points, further k-points of its own for the field's response): 15 min on 16 vCPUs (AMD EPYC).", "Our DFT code, r²SCAN DFPT Γ-point phonons with their ground state (54 atoms, 60 k-points): 40 min on 16 vCPUs (AMD EPYC).", "pydefect, finite-size charge corrections, 10 runs: 2 to 3 s each on 4 vCPUs, summing to 27 s.", "Its runs, timed or not, include those on the perfect crystal, and any on an element, but not those behind its hull of competing phases."]}}